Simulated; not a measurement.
{"formula": "Rb2B10O14(OH)4·H2O", "space_group": "P-1", "property": "electric field gradients and quadrupole couplings", "method": {"name": "r²SCAN", "program": "dft", "known_error": "In our tests on 74 crystals, 83 quadrupole couplings of various elements lay typically 10% from the measured ones, and within 25% four times in five, though small ones can be far off."}, "notes": ["The gradients are for atoms at rest. Vzz is the tensor's principal value of largest size. A coupling is the size of eQVzz/h, for the isotope's tabulated quadrupole moment Q (Stone, IAEA, INDC(NDS)-0833, 2021). A site's number counts its element's sites in the structure's order.", "Our tests had no ²H. Where water or a CH₃, NH₃ or NH₄ group turns, a measured coupling is an average, and can be far smaller.", "The remaining notes are on the crystal's structure and ground state.", "The gap in r²SCAN is typically 20 to 30% too narrow, by our tests."], "caution": "Some of these results are doubtful; see the notes after them.", "values": {"sites": {"Rb1": {"Vzz_1e21_V_per_m2": 2.93, "asymmetry": 0.81, "isotope": "87Rb", "quadrupole_coupling_size_MHz": 9.47, "highest_NQR_line_MHz": 5.23}, "Rb2": {"Vzz_1e21_V_per_m2": -2.26, "asymmetry": 0.71, "isotope": "87Rb", "quadrupole_coupling_size_MHz": 7.29, "highest_NQR_line_MHz": 3.94}, "H1": {"Vzz_1e21_V_per_m2": 2.72, "asymmetry": 0.07, "isotope": "2H", "quadrupole_coupling_size_MHz": 0.188, "highest_NQR_line_MHz": 0.144}, "H2": {"Vzz_1e21_V_per_m2": 3.33, "asymmetry": 0.14, "isotope": "2H", "quadrupole_coupling_size_MHz": 0.23, "highest_NQR_line_MHz": 0.181}, "H3": {"Vzz_1e21_V_per_m2": 3.33, "asymmetry": 0.08, "isotope": "2H", "quadrupole_coupling_size_MHz": 0.23, "highest_NQR_line_MHz": 0.177}, "H4": {"Vzz_1e21_V_per_m2": 3.83, "asymmetry": 0.07, "isotope": "2H", "quadrupole_coupling_size_MHz": 0.265, "highest_NQR_line_MHz": 0.203}, "H5": {"Vzz_1e21_V_per_m2": 3.34, "asymmetry": 0.14, "isotope": "2H", "quadrupole_coupling_size_MHz": 0.231, "highest_NQR_line_MHz": 0.181}, "H6": {"Vzz_1e21_V_per_m2": 3.77, "asymmetry": 0.05, "isotope": "2H", "quadrupole_coupling_size_MHz": 0.261, "highest_NQR_line_MHz": 0.199}, "B1": {"Vzz_1e21_V_per_m2": 2.54, "asymmetry": 0.24, "Vzz_axis": "at 89° to its shortest bond (to O)", "isotope": "11B", "quadrupole_coupling_size_MHz": 2.5, "highest_NQR_line_MHz": 1.26}, "B2": {"Vzz_1e21_V_per_m2": 2.51, "asymmetry": 0.27, "Vzz_axis": "at 89° to its shortest bond (to O)", "isotope": "11B", "quadrupole_coupling_size_MHz": 2.46, "highest_NQR_line_MHz": 1.25}, "B3": {"Vzz_1e21_V_per_m2": -0.3, "asymmetry": 0.59, "Vzz_axis": "at 51° to its shortest bond (to O)", "isotope": "11B", "quadrupole_coupling_size_MHz": 0.292, "highest_NQR_line_MHz": 0.154}, "B4": {"Vzz_1e21_V_per_m2": 2.55, "asymmetry": 0.17, "Vzz_axis": "at 89° to its shortest bond (to O)", "isotope": "11B", "quadrupole_coupling_size_MHz": 2.5, "highest_NQR_line_MHz": 1.26}, "B5": {"Vzz_1e21_V_per_m2": 2.57, "asymmetry": 0.12, "Vzz_axis": "at 90° to its shortest bond (to O)", "isotope": "11B", "quadrupole_coupling_size_MHz": 2.52, "highest_NQR_line_MHz": 1.26}, "B6": {"Vzz_1e21_V_per_m2": 2.56, "asymmetry": 0.17, "Vzz_axis": "at 89° to its shortest bond (to O)", "isotope": "11B", "quadrupole_coupling_size_MHz": 2.51, "highest_NQR_line_MHz": 1.26}, "B7": {"Vzz_1e21_V_per_m2": 2.55, "asymmetry": 0.14, "Vzz_axis": "at 90° to its shortest bond (to O)", "isotope": "11B", "quadrupole_coupling_size_MHz": 2.51, "highest_NQR_line_MHz": 1.26}, "B8": {"Vzz_1e21_V_per_m2": 2.56, "asymmetry": 0.1, "Vzz_axis": "at 89° to its shortest bond (to O)", "isotope": "11B", "quadrupole_coupling_size_MHz": 2.51, "highest_NQR_line_MHz": 1.26}, "B9": {"Vzz_1e21_V_per_m2": 2.53, "asymmetry": 0.21, "Vzz_axis": "at 89° to its shortest bond (to O)", "isotope": "11B", "quadrupole_coupling_size_MHz": 2.48, "highest_NQR_line_MHz": 1.25}, "B10": {"Vzz_1e21_V_per_m2": -0.3, "asymmetry": 0.56, "Vzz_axis": "at 47° to its shortest bond (to O)", "isotope": "11B", "quadrupole_coupling_size_MHz": 0.299, "highest_NQR_line_MHz": 0.157}, "O1": {"Vzz_1e21_V_per_m2": 7.99, "asymmetry": 0.33, "isotope": "17O", "quadrupole_coupling_size_MHz": 4.95, "highest_NQR_line_MHz": 1.45}, "O2": {"Vzz_1e21_V_per_m2": 8.19, "asymmetry": 0.22, "isotope": "17O", "quadrupole_coupling_size_MHz": 5.07, "highest_NQR_line_MHz": 1.51}, "O3": {"Vzz_1e21_V_per_m2": 9.4, "asymmetry": 0.49, "isotope": "17O", "quadrupole_coupling_size_MHz": 5.82, "highest_NQR_line_MHz": 1.67}, "O4": {"Vzz_1e21_V_per_m2": 8.25, "asymmetry": 0.19, "isotope": "17O", "quadrupole_coupling_size_MHz": 5.11, "highest_NQR_line_MHz": 1.52}, "O5": {"Vzz_1e21_V_per_m2": -13.0, "asymmetry": 0.75, "isotope": "17O", "quadrupole_coupling_size_MHz": 8.03, "highest_NQR_line_MHz": 2.21}, "O6": {"Vzz_1e21_V_per_m2": 8.41, "asymmetry": 0.25, "isotope": "17O", "quadrupole_coupling_size_MHz": 5.21, "highest_NQR_line_MHz": 1.54}, "O7": {"Vzz_1e21_V_per_m2": 7.77, "asymmetry": 0.26, "isotope": "17O", "quadrupole_coupling_size_MHz": 4.81, "highest_NQR_line_MHz": 1.42}, "O8": {"Vzz_1e21_V_per_m2": 10.6, "asymmetry": 0.25, "isotope": "17O", "quadrupole_coupling_size_MHz": 6.56, "highest_NQR_line_MHz": 1.94}, "O9": {"Vzz_1e21_V_per_m2": 11.6, "asymmetry": 0.41, "isotope": "17O", "quadrupole_coupling_size_MHz": 7.16, "highest_NQR_line_MHz": 2.09}, "O10": {"Vzz_1e21_V_per_m2": 9.06, "asymmetry": 0.46, "isotope": "17O", "quadrupole_coupling_size_MHz": 5.61, "highest_NQR_line_MHz": 1.62}, "O11": {"Vzz_1e21_V_per_m2": 8.31, "asymmetry": 0.41, "isotope": "17O", "quadrupole_coupling_size_MHz": 5.15, "highest_NQR_line_MHz": 1.5}, "O12": {"Vzz_1e21_V_per_m2": 8.26, "asymmetry": 0.22, "isotope": "17O", "quadrupole_coupling_size_MHz": 5.12, "highest_NQR_line_MHz": 1.52}, "O13": {"Vzz_1e21_V_per_m2": 8.44, "asymmetry": 0.29, "isotope": "17O", "quadrupole_coupling_size_MHz": 5.22, "highest_NQR_line_MHz": 1.54}, "O14": {"Vzz_1e21_V_per_m2": 9.21, "asymmetry": 0.43, "isotope": "17O", "quadrupole_coupling_size_MHz": 5.7, "highest_NQR_line_MHz": 1.65}, "O15": {"Vzz_1e21_V_per_m2": 7.76, "asymmetry": 0.33, "isotope": "17O", "quadrupole_coupling_size_MHz": 4.8, "highest_NQR_line_MHz": 1.41}, "O16": {"Vzz_1e21_V_per_m2": 8.43, "asymmetry": 0.22, "isotope": "17O", "quadrupole_coupling_size_MHz": 5.22, "highest_NQR_line_MHz": 1.55}, "O17": {"Vzz_1e21_V_per_m2": 7.63, "asymmetry": 0.32, "isotope": "17O", "quadrupole_coupling_size_MHz": 4.73, "highest_NQR_line_MHz": 1.39}, "O18": {"Vzz_1e21_V_per_m2": 8.35, "asymmetry": 0.33, "isotope": "17O", "quadrupole_coupling_size_MHz": 5.17, "highest_NQR_line_MHz": 1.52}, "O19": {"Vzz_1e21_V_per_m2": 11.5, "asymmetry": 0.25, "isotope": "17O", "quadrupole_coupling_size_MHz": 7.1, "highest_NQR_line_MHz": 2.11}}}, "structure": {"cell": {"a": 7.607, "b": 9.252, "c": 12.003, "alpha": 99.04, "beta": 106.35, "gamma": 91.24}, "sites": [["Rb", "2i", 0.0135, 0.4514, 0.2431], ["Rb", "2i", 0.4113, 0.2302, 0.7103], ["H", "2i", 0.0616, 0.8107, 0.5951], ["H", "2i", 0.0966, 0.9424, 0.7826], ["H", "2i", 0.1302, 0.3808, 0.5021], ["H", "2i", 0.2356, 0.1113, 0.1298], ["H", "2i", 0.2375, 0.8215, 0.7809], ["H", "2i", 0.3608, 0.9175, 0.0262], ["B", "2i", 0.0793, 0.8357, 0.4354], ["B", "2i", 0.0822, 0.1455, 0.972], ["B", "2i", 0.0962, 0.8361, 0.2329], ["B", "2i", 0.1331, 0.6707, 0.0588], ["B", "2i", 0.2732, 0.0191, 0.4025], ["B", "2i", 0.318, 0.554, 0.5606], ["B", "2i", 0.3229, 0.454, 0.0578], ["B", "2i", 0.4563, 0.2479, 0.4006], ["B", "2i", 0.4925, 0.7454, 0.9717], ["B", "2i", 0.4985, 0.6454, 0.7672], ["O", "2i", 0.0065, 0.7411, 0.9814], ["O", "2i", 0.0163, 0.7838, 0.3182], ["O", "2i", 0.0158, 0.7665, 0.51], ["O", "2i", 0.0495, 0.1053, 0.8546], ["O", "2i", 0.1179, 0.8503, 0.7369], ["O", "2i", 0.1749, 0.7122, 0.176], ["O", "2i", 0.2012, 0.9585, 0.4801], ["O", "2i", 0.2001, 0.4531, 0.4769], ["O", "2i", 0.2092, 0.0744, 0.0459], ["O", "2i", 0.2054, 0.5523, 0.006], ["O", "2i", 0.2411, 0.9539, 0.2894], ["O", "2i", 0.3464, 0.556, 0.6779], ["O", "2i", 0.3729, 0.4543, 0.1745], ["O", "2i", 0.3833, 0.1459, 0.4503], ["O", "2i", 0.3828, 0.3528, 0.9812], ["O", "2i", 0.4041, 0.2558, 0.2844], ["O", "2i", 0.4093, 0.6552, 0.5194], ["O", "2i", 0.4236, 0.7369, 0.8536], ["O", "2i", 0.444, 0.8436, 0.0532]], "relaxed_in": "r²SCAN", "starting_structure": "a calculated one from the Materials Project"}, "ground_state": {"method": "r²SCAN", "program": "dft", "energy_above_hull_meV_per_atom": 0, "magnetic_order": "none"}, "notes_on_the_results": {"notes": ["By Löwdin's projections, B5's p orbital along the axis of Vzz holds 0.51 electrons, and the two across it 0.61 each on average; B6's p orbital along the axis of Vzz holds 0.52 electrons, and the two across it 0.61 each on average; B8's p orbital along the axis of Vzz holds 0.50 electrons, and the two across it 0.61 each on average. These counts move charge from anions to cations, so they compare only between sites with like neighbours, and to about 0.03 electron. In our tests an imbalance of under 0.2 electron followed the gradient poorly.", "Where the asymmetry is near 1, Vzz's sign and axis say little.", "The remaining notes are on the crystal's structure and ground state.", "The crystal's relaxation moved far from the starting structure."]}, "run_times": {"this_property": ["r²SCAN single point with electric field gradients (74 atoms, 60 k-points): 31 s on 16 vCPUs (AMD EPYC).", "r²SCAN single point (74 atoms, 60 k-points): 70 s on 16 vCPUs (AMD EPYC).", "Together these used 27 vCPU-minutes."]}}